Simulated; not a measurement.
{"formula": "Cr2ReO6", "space_group": "P4_2/mnm", "property": "band gap and magnetic moments under pressure", "method": {"name": "r²SCAN+U (U = 1 eV on Cr), from cells of slightly less and more volume with the shape and atoms relaxed, at 0 K", "program": "dft", "known_error": "In our tests of r²SCAN on nine mostly stiff crystals without moments, the gap's dE/d ln V was on average 1.0 eV from the measured one and its dE/dP 7 meV per GPa, though a soft crystal's error per GPa can be many times that, and those tests say nothing of a magnet's slopes."}, "notes": ["The slopes leave out spin–orbit coupling, which can change them.", "The remaining notes are on the crystal's structure and ground state.", "The magnetic orders were compared without spin–orbit coupling, which is strong on Re, and can change which is lowest.", "r²SCAN+U can choose the wrong magnetic order, or give one to a crystal that really has none."], "caution": "Some of these results are doubtful; see the notes after them.", "values": {"gap_slope_with_pressure_meV_per_GPa": -2.4, "gap_slope_with_log_volume_eV": 0.57, "least_direct_gap_slope_with_log_volume_eV": 2.88, "log_moment_slope_with_log_volume": 0.14, "hydrostatic_bulk_modulus_GPa": 235}, "structure": {"cell": {"a": 4.526, "c": 9.027}, "sites": [["Cr", "4e", 0, 0, 0.3339], ["Re", "2a", 0, 0, 0], ["O", "4f", 0.2964, 0.2964, 0], ["O", "8j", 0.3071, 0.3071, 0.3365]], "relaxed_in": "r²SCAN+U (U = 1 eV on Cr)", "starting_structure": "a measured one from the Crystallography Open Database"}, "ground_state": {"method": "r²SCAN+U", "program": "dft", "energy_above_hull_meV_per_atom": 11, "band_gap_eV": 0.34, "band_gap_with_spin_orbit_eV": 0.33, "magnetic_order": "ferromagnetic"}, "notes_on_the_results": {"notes": ["With 1% less and more volume (steps of 0.01 in ln V), and the shape and atoms relaxed, in the same magnetic order, the pressure changes by +2.41 and −2.29 GPa, which is a bulk modulus of 235 GPa. Each 1% of volume changes a by 0.39% and c by 0.23%.", "The r²SCAN+U gap changes by −6 meV when squeezed and by +6 meV when stretched, so dE/d ln V is 0.57 eV and dE/dP is −2.4 meV per GPa.", "The least direct gap changes by −29 meV when squeezed and by +29 meV when stretched, so its dE/d ln V is 2.88 eV and its dE/dP is −12.3 meV per GPa.", "The integral of the spin density's size, which is 0.80 μB per atom, changes by −0.13% when squeezed and by +0.14% when stretched, so d ln m/d ln V is 0.14. The net moment doesn't change.", "A slope of under 1 eV in the volume is within the method's error, so even its sign is unsure.", "The remaining notes are on the crystal's structure and ground state.", "The gap depends on the magnetic order: on the k-points of the final runs in r²SCAN+U, an order with opposed spins at +6.5 meV per Cr or Re atom has a gap about 0.4 eV wider than the given order's.", "The crystal has moments on Re, which has no U, and in our tests on such compounds the gap in r²SCAN+U was typically a third of HSE06's."]}, "run_times": {"this_property": ["r²SCAN+U relaxation in a fixed cell, 5 runs (18 atoms, 192 k-points, spin-polarised): from 16 s (2 steps) to 28 s (4 steps) on 16 vCPUs (AMD EPYC), summing to 1.7 min.", "r²SCAN+U single point with band energies, 3 runs (18 atoms, 192 k-points, bands at 31 k-points, spin-polarised): 15 to 19 s each on 16 vCPUs (AMD EPYC), summing to 51 s.", "Together these used 41 vCPU-minutes."]}}